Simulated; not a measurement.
{"formula": "MgSe", "space_group": "P6_3mc", "property": "lattice thermal conductivity", "of": {"temperature_K": 300}, "method": {"name": "the phonons' Boltzmann equation with three-phonon, four-phonon and isotope scattering, and wave-like tunnelling between branches, on forces from r²SCAN+rVV10", "program": "The DFT code, phono3py 4.13 and FourPhonon 1.3, with our own scripts for the force constants", "known_error": "In our test of r²SCAN near 300 K on 44 crystals that are bonded in three dimensions, it lay typically 13% above single crystals' measured values and 50% above polycrystals', and one in ten was off by a factor of 2."}, "notes": ["The conductivity is a mean over directions, for the perfect lattice as it is at 0 K, whether or not that survives to this temperature.", "The force constants were fitted to the forces in 108 randomly displaced supercells, with Born charges found by perturbation theory with r²SCAN.", "The strongest bonds set the cubic forces' share, which says little of a loosely held atom.", "The carriers' medians are weighted by the heat that each mode carries, and that of the free path needn't be the product of the other two. These medians follow whichever modes still carry the heat, so more scattering can raise them.", "Branches are counted from the lowest at each wavevector.", "The phonons' mesh has 3,971 wavevectors, and a listed mode's share of the heat is that of all its equivalent wavevectors together. The modes nearest Γ also stand for the longer waves that the mesh misses, so their shares, and those of the lowest frequencies, depend on the mesh. The four-phonon rates are sampled at random, so the lifetime and share of a mode that is scattered mostly that way can be far off.", "The grains' walls are taken to scatter every phonon.", "Wavevectors q are in the reciprocal axes of the conventional cell.", "The remaining notes are on the crystal's structure and ground state.", "A real form can lie above another if it is made at high pressure or temperature. DFT can also misrank two forms, as r²SCAN puts rutile above anatase, and hcp Co above bcc.", "The gap in r²SCAN+rVV10 is typically 20 to 30% too narrow, by our tests."], "values": {"conductivity_W_per_m_K": 23, "conductivity_by_axis_W_per_m_K": {"a": 22, "b": 22, "c": 26}, "isotopically_pure_conductivity_W_per_m_K": 26, "conductivity_in_100_nm_grains_W_per_m_K": 11, "lattice_thermal_diffusivity_mm2_per_s": 16, "isochoric_heat_capacity_MJ_per_m3_K": 1.46, "heat_carriers": {"median_free_path_nm": 81, "median_speed_km_per_s": 2.2, "median_lifetime_ps": 30, "percent_of_heat_capacity_that_carries_half_the_heat": 3.9}, "frequency_below_which_heat_is_carried_cm-1": {"50%": 60, "90%": 102}, "percent_of_heat_by_frequency_cm-1": {"0 to 20": 8, "20 to 40": 25, "40 to 60": 17, "60 to 80": 22, "80 to 100": 17, "100 to 120": 5, "120 to 140": 3, "over 140": 3}, "percent_of_heat_by_branch": {"1": 20, "2": 28, "3": 26, "4": 12, "5": 11, "6": 2, "7 to 12": 1}, "modes_that_carry_the_most_heat": [{"branch": 3, "at": "q = (1/19, 0, 0)", "equivalent_wavevectors": 6, "frequency_cm-1": 23, "speed_km_per_s": 4.7, "lifetime_ps": 450, "percent_of_heat": 4.6}, {"branch": 3, "at": "q = (1/19, 0, 1/11)", "equivalent_wavevectors": 12, "frequency_cm-1": 31, "speed_km_per_s": 4.6, "lifetime_ps": 250, "percent_of_heat": 4.2}, {"branch": 2, "at": "q = (1/19, 0, 1/11)", "equivalent_wavevectors": 12, "frequency_cm-1": 16, "speed_km_per_s": 2.8, "lifetime_ps": 550, "percent_of_heat": 3.4}, {"branch": 3, "at": "q = (0, 0, 1/11)", "equivalent_wavevectors": 2, "frequency_cm-1": 24, "speed_km_per_s": 5.2, "lifetime_ps": 630, "percent_of_heat": 2.7}, {"branch": 2, "at": "q = (1/19, 0, 0)", "equivalent_wavevectors": 6, "frequency_cm-1": 11, "speed_km_per_s": 2.2, "lifetime_ps": 470, "percent_of_heat": 1.1}, {"branch": 3, "at": "q = (1/19, 0, 2/11)", "equivalent_wavevectors": 12, "frequency_cm-1": 48, "speed_km_per_s": 4.6, "lifetime_ps": 80, "percent_of_heat": 1.1}, {"branch": 1, "at": "q = (1/19, 0, 1/11)", "equivalent_wavevectors": 12, "frequency_cm-1": 14, "speed_km_per_s": 2.1, "lifetime_ps": 280, "percent_of_heat": 1.0}, {"branch": 3, "at": "q = (1/19, 1/19, 1/11)", "equivalent_wavevectors": 12, "frequency_cm-1": 44, "speed_km_per_s": 4.5, "lifetime_ps": 79, "percent_of_heat": 1.0}], "heat_capacity_weighted_anharmonic_linewidth_percent_of_frequency": 0.71, "cubic_forces_at_classical_thermal_displacements_percent_of_harmonic": 21, "four_phonon_percent_of_heat_carrying_phonons_scattering": 19, "tunnelling_percent_of_conductivity": 0}, "structure": {"cell": {"a": 4.208, "c": 6.791}, "sites": [["Mg", "2b", "1/3", "2/3", 0], ["Se", "2b", "1/3", "2/3", 0.3787]], "relaxed_in": "r²SCAN+rVV10", "starting_structure": "a calculated one from the Materials Project"}, "ground_state": {"method": "r²SCAN+rVV10", "program": "dft", "energy_above_hull_meV_per_atom": 19, "magnetic_order": "none"}, "notes_on_the_results": {"notes": ["The conductivity would be 27% higher without four-phonon scattering, and 3% lower in the relaxation-time approximation.", "Our own correction for the longest sound waves, which phono3py's mesh samples poorly, gives 8% of the conductivity.", "A separate calculation of its harmonic spectrum, by frozen waves, found no imaginary mode at its own wavevectors.", "The remaining notes are on the crystal's structure and ground state.", "The crystal lies 19 meV per atom above another structure of this formula, a measured one (COD 9008673) in space group Fm-3m."]}, "run_times": {"this_property": ["Drawing of randomly displaced supercells: 1 s on 4 vCPUs (AMD EPYC).", "r²SCAN+rVV10 single point, 43 runs: from 12 s (24 atoms, 18 k-points) to 59 s (28 atoms, 16 k-points) on 16 vCPUs, summing to 16 min.", "r²SCAN+rVV10 single point, 67 runs: from 24 s (16 atoms, 18 k-points) to 2.0 min (28 atoms, 2×2×2 k-mesh) on 4 vCPUs, summing to 55 min.", "r²SCAN+rVV10 single point, 2 runs (32 atoms, 36 k-points): 4 to 5 s each on one H100 GPU.", "r²SCAN DFPT permittivity and Born charges with their ground state (4 atoms, 144 k-points, 144-point k-mesh for the field's response in a reduced basis): 90 s on 4 vCPUs (Intel Xeon).", "phono3py and FourPhonon, phonon Boltzmann transport with three-phonon scattering and randomly sampled four-phonon processes, after a fit of force constants to given forces (4 atoms, 3,971 three-phonon q-points): 3.5 min on 16 vCPUs (Intel Xeon).", "Together these used 9.0 vCPU-hours and 9 s of an H100."]}}